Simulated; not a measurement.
{"formula": "CuGa3As2Te2", "space_group": "P-4m2", "property": "point defect", "of": {"defect": "As vacancy"}, "method": {"name": "DD-RSH-CAM supercell at one k-point, with the atoms held where r²SCAN+rVV10 left them after a search in PBEsol, and corrected for its size", "program": "VASP 6.6.1, with our DFT code for the band gap and the permittivities, and pydefect 0.10.1 for the correction", "known_error": "Seven anion vacancies' levels were 0.2 eV from measured ones on average."}, "notes": ["Those differ slightly, which adds to the error of any difference between the runs, and can by itself fail a check.", "The remaining notes are on the crystal's structure and ground state.", "r²SCAN+rVV10 puts Cu's and Ag's filled d levels too high, so such a compound's gap is typically 0.6 to 1.1 eV too narrow, and can close.", "With spin–orbit coupling a gap in r²SCAN+rVV10 is usually too narrow, so it needn't be nearer the real one than the gap without."], "caution": "Some of these results are doubtful; see the notes after them.", "structure": {"cell": {"a": 4.098, "c": 11.733}, "sites": [["Cu", "1a", 0, 0, 0], ["Ga", "1d", 0, 0, 0.5], ["Ga", "2f", 0.5, 0.5, 0.2653], ["As", "2g", 0, 0.5, 0.3822], ["Te", "2g", 0, 0.5, 0.8742]], "relaxed_in": "r²SCAN+rVV10", "starting_structure": "a calculated one, made by putting other elements into a structure from the Materials Project or the Crystallography Open Database and relaxing it with the learned potential PET-OMat"}, "values": {"host_band_gap_eV": 1.15, "stable_charges": null, "transition_levels": [{"charges": "+1/-3", "above_valence_band_eV": null, "below_conduction_band_eV": null}]}, "ground_state": {"method": "r²SCAN+rVV10", "program": "our DFT code", "energy_above_hull_meV_per_atom": 16, "magnetic_order": "none"}, "notes_on_the_results": {"notes": ["Charges from +3 to −3 were calculated, in a supercell of 64 atoms whose images lie 11.6 Å apart. There, at one mean-value k-point, away from Γ, VASP relaxed 16 defect structures with PBEsol, and then, with r²SCAN+rVV10, the best at each charge that the defect held. A relaxation stops, often at its first step in the second functional, once it is predicted to gain under 4 meV more in the first or 8 meV in the second, and that gain is counted. One that runs out of steps may have up to 50 meV left. The size correction (after Kumagai and Oba) uses a static permittivity of 12.3 to 12.5 by axis, from our DFT code's perturbation theory with r²SCAN. That functional gives this crystal a direct gap of only 0.42 eV, so the permittivity is a rough one, from a coarse k-mesh that avoids the points of high symmetry.", "VASP then ran DD-RSH-CAM on two of the defect's structures and on the perfect cell, with the atoms held. Those are the states that were stable in r²SCAN or might become so, and the hybrid hasn't tested any other charge. The valence-band top is the perfect cell's highest level, moved by r²SCAN's step from its k-point to the true top, and the gap of 1.1 eV is DD-RSH-CAM's by our DFT code. These values leave out spin–orbit coupling, which narrows the ground state's gap by 0.12 eV. DD-RSH-CAM's share of exact exchange falls from 100% at short range to 8% at long range, which is the inverse of the crystal's electronic permittivity, and is half way between at 0.4 Å. In our tests DD-RSH-CAM gives Cu₂O its measured gap, but makes those of CuCl, CuBr and CuI 0.5 to 0.8 eV too wide.", "As the Fermi level rises through the gap, the defect's charge seems to go from +1 to −3. (+1/−3) isn't settled: at a charge of −1, a further hole may well be held like the one before it, but this method can't show by how much. The charge of +1 may not be stable at all, since the state at a charge of −2 may lie lower.", "Counting from the valence-band top, the study from r²SCAN+rVV10's energies, in HSE06's gap of 0.9 eV, has (+1/−3) unsettled at 0.32 eV. Not all of that study's levels are settled.", "At a charge of +1, its 4 nearest Ga (at first 2.47 Å away) move by up to 0.7 Å outwards and 0.7 Å inwards. At a charge of −3, one Ga atom nearby moves 2.4 Å, into the empty site, and then has 3 Ga at 2.43 Å.", "These further numbers aren't settled. By DD-RSH-CAM's own states, at +1 and −3, (+1/−3) lies 0.54 eV below the conduction-band bottom.", "At a charge of −3 it has in effect become Ga on As's site beside a vacancy of Ga. No barrier to that change was calculated, so a plain vacancy may persist, with other levels. Only the nearest neighbours are listed, so longer bonds may be left out."]}, "run_times": {"this_property": ["Our DFT code, r²SCAN DFPT permittivity and Born charges with their ground state (8 atoms, 196 k-points, further k-points of its own for the field's response): 2.9 min on 4 vCPUs (AMD EPYC 9R45).", "Our DFT code, RPA@r²SCAN dielectric matrix at one q-point with its ground state (8 atoms, 4 k-points, 822 empty bands, 150 eV screening cutoff): 16 s on 16 vCPUs (AMD EPYC).", "Our DFT code, DD-RSH-CAM single point (8 atoms, 147 k-points): 79 s on 16 vCPUs (AMD EPYC).", "Our DFT code, DD-RSH-CAM's screened stand-in single point with band energies (8 atoms, 147 k-points, bands at 3 k-points): 2.4 min on 16 vCPUs (AMD EPYC).", "Our DFT code, r²SCAN single point, 2 runs (8 atoms): 11 s (50 k-points) and 14 s (196 k-points) on 4 vCPUs (AMD EPYC).", "Our DFT code, r²SCAN single point with band energies, 3 runs (8 atoms): from 11 s (147 k-points, bands at 4 k-points) to 30 s (128 k-points, bands at 85 k-points) on 4 vCPUs (AMD EPYC), summing to 54 s.", "Our DFT code, HSE06 single point with band energies (8 atoms, 147 k-points, bands at 3 k-points): 2.0 min on 16 vCPUs (AMD EPYC).", "Our DFT code, HSE06 single point (8 atoms, 147 k-points): 60 s on 16 vCPUs (AMD EPYC).", "Our DFT code, r²SCAN DFPT permittivity and Born charges with their ground state (8 atoms, 50 k-points): 6.3 min on 4 vCPUs (AMD EPYC).", "Our DFT code, r²SCAN DFPT Γ-point phonons with their ground state (8 atoms, 50 k-points): 22 min on 4 vCPUs (AMD EPYC).", "pydefect, finite-size charge corrections, 18 runs: 2 to 3 s each on 4 vCPUs, summing to 38 s.", "Its runs, timed or not, include those on the perfect crystal, and the semilocal search for the defect's structures."]}}